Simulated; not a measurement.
{"formula": "CuCrZrS4", "space_group": "Cm", "property": "orbital make-up of the electronic states", "method": {"name": "r²SCAN, with Löwdin's projections of the states", "program": "our DFT code", "known_error": "In our tests on 61 crystals, our DFT code and VASP agreed within 0.05 eV on a centre and 1 point on a share nine times in ten, but another choice of orbitals often changes a share by 10 to 60% of itself, and typically moves a centre by 0.1 eV, or by 0.3 for an early metal's d and 0.7 for a metal's p."}, "notes": ["Our DFT code projects the states on free atoms' orbitals, made orthogonal by Löwdin's method, and our own script averages over energy, so counts and shares are approximate.", "A shell's centre is the mean energy of the middle 80% of its filled states, over all its element's atoms, and its marks are the means around their 10% and 90% points. Its count includes its share of the bonds, so a formally empty shell has one too.", "The shares of the highest filled and the lowest empty state are means over any states that are degenerate with them. Those within 0.3 eV can differ, since a flatter band nearby can outweigh that state.", "The rest of the states lies in shells that aren't named, such as most elements' outer s, or in no orbital, as between the atoms. Most metals' empty p shells aren't projected on, so their neighbours' counts and shares take in part of that weight.", "The remaining notes are on the crystal's structure and ground state.", "r²SCAN can choose the wrong magnetic order, or give one to a crystal that really has none."], "caution": "The crystal's structure or ground state is in some doubt; see the notes after the results.", "structure": {"cell": {"a": 12.549, "b": 3.599, "c": 6.189, "beta": 98.67}, "sites": [["Cu", "2a", 0, 0, 0], ["Cr", "2a", 0.2179, 0, 0.0656], ["Zr", "2a", 0.712, 0, 0.5578], ["S", "2a", 0.0973, 0, 0.7097], ["S", "2a", 0.3265, 0, 0.4224], ["S", "2a", 0.5959, 0, 0.1819], ["S", "2a", 0.8229, 0, 0.9479]], "relaxed_in": "r²SCAN", "starting_structure": "a calculated one from the Alexandria database"}, "values": {"filled_shells": {"Cu 3d": {"electrons_per_atom": 9.7, "centre_eV": -1.84, "lower_mark_eV": -3.9, "upper_mark_eV": -0.7}, "Cr 3d": {"electrons_per_atom": 4.7, "centre_eV": -2.48, "lower_mark_eV": -5.5, "upper_mark_eV": -0.9}, "Zr 4d": {"electrons_per_atom": 2.6, "centre_eV": null, "lower_mark_eV": null, "upper_mark_eV": -1.4}, "S 3p": {"electrons_per_atom": 4.7, "centre_eV": -3.32, "lower_mark_eV": -5.2, "upper_mark_eV": -1.0}}, "shares_within_0.3_eV_of_the_valence_band_top_percent": {"S 3p": 49, "Cu 3d": 34, "Cr 3d": 11, "Zr 4d": 2, "the rest": 3}, "shares_within_0.3_eV_of_the_conduction_band_bottom_percent": {"Zr 4d": 51, "Cr 3d": 22, "S 3p": 16, "Cu 3d": 2, "the rest": 9}, "shares_of_the_highest_filled_state_percent": {"S 3p": 69, "Cu 3d": 28, "Zr 4d": 1, "the rest": 2}, "shares_of_the_lowest_empty_state_percent": {"Zr 4d": 64, "S 3p": 16, "Cr 3d": 8, "Cu 3d": 2, "the rest": 9}}, "ground_state": {"method": "r²SCAN", "program": "our DFT code", "energy_above_hull_meV_per_atom": 52, "magnetic_order": "antiferromagnetic"}, "notes_on_the_results": {"notes": ["Part of Zr 4d lies far down, among the s bands, which pull its lower mark down to −10.8 eV, and can pull its centre too, which comes out at −3.97 eV, so neither is given as a value.", "Energies are from the valence-band top, and states are counted down to −12 eV, or −17 for Cr 3d, Zr 4d and S 3p. A shell may have gaps between its marks, so its centre is a mean and needn't be a level. Weight in a distant band can pull a mark far out, and the centre too.", "The remaining notes are on the crystal's structure and ground state.", "The crystal lies 52 meV per atom above another structure of this formula, one from the Materials Project in space group Imma.", "Without a U, the gap in r²SCAN of a compound with moments on an open d shell can be several times too narrow."]}, "run_times": {"this_property": ["Our DFT code, r²SCAN single point with density of states (14 atoms, 243 k-points, 1,280-point k-mesh for the density of states, spin-polarised): 2.1 min on 16 vCPUs (AMD EPYC)."]}}